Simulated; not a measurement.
{"formula": "Zr5Ir6In", "space_group": "Immm", "property": "relaxed structure and formation energy", "method": {"name": "r²SCAN", "program": "our DFT code", "known_error": "On alloys and other crystals with few anions or none in our tests, it missed measured formation enthalpies by 0.05 eV per atom and volumes by 1.5% on average. Its competing phases and elements may have used any of our builds. Put on one zero, their energies agreed within 0.13 meV per atom in nine of ten, but about one magnetic run in fifty ended in another state."}, "notes": ["The values with spin–orbit coupling rest on a further run, with no atom moved. All the others leave it out. In our tests on six compounds, our DFT code and VASP differed by 0.01 eV per atom on average in the coupling's effect on the formation energy.", "The hull is built from a list of measured and predicted phases of these elements, in the same method. Most of those were relaxed by a learned potential and then loosely by DFT, which in a few left the potential's cell as it was.", "In our tests the cohesive energies of 22 transition metals missed by 0.4 eV per atom on average, and a compound carries its elements' errors in proportion.", "The states at the Fermi level are averaged over about 0.1 eV.", "A label such as Zr1 counts that element's sites, in the structure's order.", "The formation energy is relative to ω-Zr (lower in r²SCAN than its usual form), fcc Ir and tetragonal In.", "Our list of phases has no other structure of this formula, so none was compared."], "values": {"formation_energy_eV_per_atom": -0.818, "energy_above_hull_meV_per_atom": 73, "cohesive_energy_eV_per_atom": 6.95, "band_gap_eV": 0.0, "states_at_fermi_level_per_eV_per_atom": 0.62, "unenhanced_sommerfeld_coefficient_mJ_per_K2_per_mol_of_atoms": 1.46, "density_g_per_cm3": 13.63, "volume_Å3_per_atom": 17.51, "magnetic_order": "none", "formation_energy_with_spin_orbit_eV_per_atom": -0.803, "band_gap_with_spin_orbit_eV": 0.0, "states_at_fermi_level_with_spin_orbit_per_eV_per_atom": 0.61, "dimensions_of_bonding": 3, "is_polar": false, "nearest_neighbours_Å": {"Ir–In": 2.82, "Zr–Ir": 2.82}, "neighbours": {"Zr1": "8 Ir (4 at 2.88 and 4 at 2.90 Å) and 4 Zr at 3.03 Å [cuboctahedron]", "Zr2": "8 Ir (6 at 2.83 and 2 at 2.85 Å), 2 In at 3.10 Å and 2 Zr at 3.15 Å [cuboctahedron]", "Zr3": "8 Ir (2 at 2.82, 2 at 2.87 and 4 at 2.88 Å) and 4 Zr (2 at 3.03 and 2 at 3.15 Å) [cuboctahedron]", "Ir1": "6 Zr (2 at 2.82, 2 at 2.83 and 2 at 2.88 Å), 2 In at 2.82 Å and 4 Ir at 3.11 Å", "Ir2": "7 Zr at 2.83 to 2.90 Å, 1 In at 2.85 Å and 4 Ir (2 at 3.05 and 2 at 3.11 Å) [cuboctahedron]", "In": "8 Ir (4 at 2.82 and 4 at 2.85 Å) and 4 Zr at 3.10 Å [cuboctahedron]"}, "lowest_mixture_of_other_formulas": [{"formula": "ZrIr", "space_group": "Cmcm", "share_of_atoms": 0.667, "formation_energy_eV_per_atom": -0.972, "structure_is_from": "the Materials Project"}, {"formula": "Ir2ZrIn", "space_group": "I4/mmm", "share_of_atoms": 0.333, "formation_energy_eV_per_atom": -0.729, "structure_is_from": "OQMD"}], "energy_above_that_mixture_meV_per_atom": 73}, "structure": {"cell": {"a": 4.376, "b": 7.321, "c": 13.118}, "sites": [["Zr", "2a", 0, 0, 0], ["Zr", "4i", 0, 0, 0.3329], ["Zr", "4j", 0.5, 0, 0.1601], ["Ir", "4h", 0, 0.2435, 0.5], ["Ir", "8l", 0, 0.255, 0.169], ["In", "2d", 0.5, 0, 0.5]], "relaxed_in": "r²SCAN", "before_relaxation": {"source": "a calculated one from the Alexandria database", "space_group": "Immm", "cell": {"a": 4.404, "b": 7.366, "c": 13.198}, "sites": [["Zr", "2a", 0, 0, 0], ["Zr", "4i", 0, 0, 0.3342], ["Zr", "4j", 0.5, 0, 0.162], ["Ir", "4h", 0, 0.2467, 0.5], ["Ir", "8l", 0, 0.2534, 0.1691], ["In", "2d", 0.5, 0, 0.5]]}}, "notes_on_the_results": {"notes": ["DFT reaches this structure both by itself and after a learned potential has taken the relaxation's first steps. No distortion of lower symmetry was looked for, except any that an order of spins or orbitals brings, so the crystal may be unstable against one.", "No lower state came from starting with parallel or opposed spins."]}, "run_times": {"relaxation_and_ground_state": ["The learned potential PET-MAD, first guess at the structure, which DFT may not use (12 atoms): 17 s on 4 vCPUs (AMD EPYC).", "Our DFT code, r²SCAN single point, 8 runs (12 atoms): from 11 s (144 k-points, light settings) to 28 s (144 k-points, spin-polarised, light settings) on 4 vCPUs (Intel Xeon), summing to 2.9 min.", "Our DFT code, r²SCAN single point, 5 runs: from 8 s (12 atoms, 480 k-points) to 41 s (24 atoms, 120 k-points, spin-polarised, light settings) on 16 vCPUs, summing to 2.0 min.", "Our DFT code, r²SCAN relaxation, 2 runs (12 atoms): 13 s (192 k-points, 12 steps) and 29 s (480 k-points, 5 steps) on 16 vCPUs.", "Our DFT code, r²SCAN relaxation (12 atoms, 64 k-points, 4 steps): 19 s on 4 vCPUs (Intel Xeon).", "Our DFT code, r²SCAN single point with band energies (12 atoms, 243 k-points, bands at 194 k-points): 9 s on 16 vCPUs (AMD EPYC).", "Our DFT code, r²SCAN single point with density of states (12 atoms, 135 k-points, 1,080-point k-mesh for the density of states): 7 s on 16 vCPUs (AMD EPYC).", "Our DFT code, r²SCAN+SOC single point with density of states (12 atoms, 135 k-points, 1,080-point k-mesh for the density of states): 34 s on 16 vCPUs (AMD EPYC).", "Together these used 70 vCPU-minutes."]}}